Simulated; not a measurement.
{"formula": "Pr2MoB2O9", "space_group": "P-1", "property": "electric field gradients and quadrupole couplings", "method": {"name": "r²SCAN", "program": "our DFT code", "known_error": "In our tests on 74 crystals, 83 quadrupole couplings of various elements lay typically 10% from the measured ones, and within 25% four times in five, though small ones can be far off."}, "notes": ["The gradients are for atoms at rest. Vzz is the tensor's principal value of largest size. A coupling is the size of eQVzz/h, for the isotope's tabulated quadrupole moment Q (Stone, IAEA, INDC(NDS)-0833, 2021). A site's number counts its element's sites in the structure's order.", "Any hyperfine field from the 4f moments of Pr is left out.", "The remaining notes are on the crystal's structure and ground state.", "Pr is calculated as trivalent, with its 4f electrons held in the core, so their moment and levels are left out. Its PAW file is pslibrary's, regenerated with an added f projector that was set by agreement with VASP.", "Pr's filled 4f level can really lie above the anions' bands, and narrow the gap greatly.", "The gap in r²SCAN is usually too narrow, unless a real 4f level lies inside it."], "caution": "Some of these results are doubtful; see the notes after them.", "structure": {"cell": {"a": 5.311, "b": 7.036, "c": 10.633, "alpha": 74.89, "beta": 76.24, "gamma": 73.38}, "sites": [["Pr", "2i", 0.1304, 0.4204, 0.3145], ["Pr", "2i", 0.3449, 0.2948, 0.9519], ["Mo", "2i", 0.4666, 0.7905, 0.4193], ["B", "2i", 0.0425, 0.9114, 0.1369], ["B", "2i", 0.2386, 0.7483, 0.8443], ["O", "2i", 0.0248, 0.7182, 0.1448], ["O", "2i", 0.0471, 0.6444, 0.8599], ["O", "2i", 0.1904, 0.9569, 0.8151], ["O", "2i", 0.1925, 0.3165, 0.5567], ["O", "2i", 0.2663, 0.9754, 0.0765], ["O", "2i", 0.2677, 0.7093, 0.5697], ["O", "2i", 0.3595, 0.0552, 0.378], ["O", "2i", 0.4211, 0.6729, 0.2993], ["O", "2i", 0.4897, 0.6366, 0.8656]], "relaxed_in": "r²SCAN", "starting_structure": "a measured one from the Crystallography Open Database"}, "values": {"sites": {"Pr1": {"Vzz_1e21_V_per_m2": null}, "Pr2": {"Vzz_1e21_V_per_m2": null}, "Mo": {"Vzz_1e21_V_per_m2": -9.86, "asymmetry": 0.22, "isotope": "95Mo", "quadrupole_coupling_size_MHz": 5.24, "highest_NQR_line_MHz": 1.56}, "B1": {"Vzz_1e21_V_per_m2": 2.7, "asymmetry": 0.3, "Vzz_axis": "at 89° to its shortest bond (to O)", "isotope": "11B", "quadrupole_coupling_size_MHz": 2.65, "highest_NQR_line_MHz": 1.34}, "B2": {"Vzz_1e21_V_per_m2": 2.83, "asymmetry": 0.08, "Vzz_axis": "at 88° to its shortest bond (to O)", "isotope": "11B", "quadrupole_coupling_size_MHz": 2.78, "highest_NQR_line_MHz": 1.39}, "O1": {"Vzz_1e21_V_per_m2": -5.19, "asymmetry": 0.72, "isotope": "17O", "quadrupole_coupling_size_MHz": 3.21, "highest_NQR_line_MHz": 0.889}, "O2": {"Vzz_1e21_V_per_m2": -5.67, "asymmetry": 0.62, "isotope": "17O", "quadrupole_coupling_size_MHz": 3.51, "highest_NQR_line_MHz": 0.987}, "O3": {"Vzz_1e21_V_per_m2": 8.48, "asymmetry": 0.65, "isotope": "17O", "quadrupole_coupling_size_MHz": 5.25, "highest_NQR_line_MHz": 1.47}, "O4": {"Vzz_1e21_V_per_m2": 3.15, "asymmetry": 0.66, "isotope": "17O", "quadrupole_coupling_size_MHz": 1.95, "highest_NQR_line_MHz": 0.545}, "O5": {"Vzz_1e21_V_per_m2": -5.06, "asymmetry": 0.91, "isotope": "17O", "quadrupole_coupling_size_MHz": 3.13, "highest_NQR_line_MHz": 0.84}, "O6": {"Vzz_1e21_V_per_m2": -2.69, "asymmetry": 0.71, "isotope": "17O", "quadrupole_coupling_size_MHz": 1.67, "highest_NQR_line_MHz": 0.462}, "O7": {"Vzz_1e21_V_per_m2": 2.64, "asymmetry": 0.9, "isotope": "17O", "quadrupole_coupling_size_MHz": 1.63, "highest_NQR_line_MHz": 0.438}, "O8": {"Vzz_1e21_V_per_m2": -2.94, "asymmetry": 0.71, "isotope": "17O", "quadrupole_coupling_size_MHz": 1.82, "highest_NQR_line_MHz": 0.506}, "O9": {"Vzz_1e21_V_per_m2": -5.79, "asymmetry": 0.65, "isotope": "17O", "quadrupole_coupling_size_MHz": 3.58, "highest_NQR_line_MHz": 1.0}}}, "ground_state": {"method": "r²SCAN", "program": "our DFT code", "energy_above_hull_meV_per_atom": 0, "magnetic_order_without_4f_moments": "none"}, "notes_on_the_results": {"notes": ["In 10²¹ V/m², Vzz comes out as −12.1 (asymmetry 0.77) at Pr1 and +9.19 (asymmetry 1.00) at Pr2. That isn't given as a value, since the 4f electrons are frozen as a round shell, which leaves out their own gradient.", "By Löwdin's projections, B1's p orbital along the axis of Vzz holds 0.52 electrons, and the two across it 0.64 each on average; B2's p orbital along the axis of Vzz holds 0.50 electrons, and the two across it 0.64 each on average. These counts move charge from anions to cations, so they compare only between sites with like neighbours, and to about 0.03 electron. In our tests an imbalance of under 0.2 electron followed the gradient poorly.", "Where the asymmetry is near 1, Vzz's sign and axis say little."]}, "run_times": {"this_property": ["Our DFT code, r²SCAN single point with electric field gradients (28 atoms, 120 k-points): 22 s on 16 vCPUs (AMD EPYC).", "Our DFT code, r²SCAN single point (28 atoms, 120 k-points): 27 s on 16 vCPUs (AMD EPYC).", "Together these used 13 vCPU-minutes."]}}